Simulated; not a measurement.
{"formula": "K2HfH6", "space_group": "P-62m", "property": "point defect", "of": {"defect": "K vacancy"}, "method": {"name": "r²SCAN supercell at one k-point, searched from several starting structures in PBEsol, corrected for its size, and set against HSE06's band edges", "program": "VASP 6.6.1, with our DFT code for the band edges and the permittivity, and pydefect 0.10.1 for the correction"}, "notes": ["Charges from +3 to −1 were calculated, in a supercell of 81 atoms whose images lie 9.8 Å apart. There, at one mean-value k-point, away from Γ, VASP relaxed 15 defect structures with PBEsol, and then, with r²SCAN, the best at each charge that the defect held. A relaxation stops, often at its first step in the second functional, once it is predicted to gain under 4 meV more in the first or 8 meV in the second, and that gain is counted. One that runs out of steps may have up to 50 meV left. The size correction (after Kumagai and Oba) uses a static permittivity of 5.9 to 8.9 by axis.", "The remaining notes are on the crystal's structure and ground state.", "The gap in r²SCAN is typically 20 to 30% too narrow, by our tests."], "caution": "Some of these results are doubtful; see the notes after them.", "structure": {"cell": {"a": 6.318, "c": 3.257}, "sites": [["K", "2c", "1/3", "2/3", 0], ["Hf", "1b", 0, 0, 0.5], ["H", "3f", 0.1972, 0, 0], ["H", "3g", 0.6916, 0, 0.5]], "relaxed_in": "r²SCAN", "starting_structure": "a guess, made by putting other elements into another crystal's structure, and relaxing or resizing it with learned potentials"}, "values": {"host_band_gap_eV": 4.88, "stable_charges": [3, 1, -1], "further_charges_may_be_stable": true, "transition_levels": [{"charges": "+3/+1", "above_valence_band_eV": null, "below_conduction_band_eV": null}, {"charges": "+1/-1", "above_valence_band_eV": 1.64, "below_conduction_band_eV": 3.25}], "formation_energy_with_fermi_level_at_valence_band_top_eV": {"+3": null, "+2": 0.35, "+1": null, "0": 2.99, "-1": 4.41}, "formation_energy_with_fermi_level_in_mid_gap_eV": 1.96, "growth_for_these_energies": {"chemical_potentials_from_elements_at_0_K_eV": {"K": -0.02}, "in_equilibrium_with": ["solid KH from the Materials Project", "solid HfH₂ from the Materials Project"]}, "capture_of_a_carrier": {"charge_before": 0, "captures": "electron", "zero_phonon_line_eV": 3.47, "relaxation_energy_eV": 2.19, "mean_phonon_energy_meV": 76, "huang_rhys_factor": 29.0, "classical_barrier_to_nonradiative_capture_eV": 0.19, "emission_peak_if_radiative_eV": 1.28, "emission_width_at_300_K_eV": 1.01}}, "ground_state": {"method": "r²SCAN", "program": "our DFT code", "energy_above_hull_meV_per_atom": 0, "magnetic_order": "none"}, "notes_on_the_results": {"notes": ["Aligned by the mean electrostatic potential, HSE06's valence-band top lies 0.40 eV below r²SCAN's, and its conduction-band bottom 0.26 eV above r²SCAN's, whose gap is 4.23 eV with the supercell's settings. These values leave out spin–orbit coupling, which narrows the ground state's gap by 0.10 eV. Unless it is said below, a deep level stays put while those edges move, so its depth changes by that edge's shift.", "The level (+1/−1) takes more than one electron at once (negative U), and there the charge 0 lies 0.22 eV higher.", "At a charge of −1, its 9 nearest H (at first 2.64 to 2.73 Å away) move about 0.1 Å outwards. At a charge of +1, one H atom nearby moves 2.2 Å, and then has 1 H at 0.86 Å. At a charge of +3, one H atom nearby moves 2.3 Å, and then has 2 H at 1.83 to 2.08 Å and 2 Hf at 2.08 Å, while 2 other H atoms move 1.9 Å, and 4 atoms have between them formed 2 H–H bonds of 0.81 Å.", "By these energies the crystal can't form from H₂ at 1000 K and 1 bar (−0.71 eV for H), so the growth that needs the least of that gas is taken, whether or not it is the best.", "At a charge of 0 the defect can capture an electron from the conduction-band bottom, which frees 3.47 eV. The atoms then move, by 3.4 amu^½ Å in mass-weighted distance, and give 2.19 eV to phonons, so the emission peaks at 1.28 eV. Of that relaxation, 0.22 eV is the correction for the cell's size, mostly for the ions' polarisation beyond it. The motion and its forces are only those within the cell. By the forces that set off that motion, the phonons' mean energy is 76 meV, and so the Huang–Rhys factor is 29. That makes the band 0.96 eV wide at half its height in the cold, and 1.01 eV at 300 K. The two states' parabolas cross 0.19 eV up, which is the classical barrier to capture without light. Any error in HSE06's gap passes into these energies. This capture is at the level (0/−1), 1.41 eV above the valence-band top and 3.47 eV below the conduction-band bottom. That isn't among the levels above, since the state at a charge of 0 misses being stable by 0.22 eV where it comes nearest. In that state, with one unpaired electron and 58% of the atoms' spin on one Hf, one H atom nearby moves 1.0 Å towards the site, and then has 1 H at 0.90 Å, while one other H atom moves 0.6 Å towards the site. Stiff modes rule the phonons' mean energy, so the Huang–Rhys factor is a lower bound. The electron is taken from its band's edge, though by this method it first traps itself in this crystal, by perhaps 0.20 eV, which would lower the zero-phonon line by as much. In our tests in GaN, this method's emission peaks were 0.15 to 0.9 eV too low.", "Where this defect's charge is +3, +2 or +1, an atom has left its site, or a carrier lies some way off, so the defect has no clear centre. The size correction's point charge is then put at whichever of several places, among the defect's parts, makes the correction largest. One point charge describes so extended a defect only roughly, so those energies and their levels are less sure.", "With the Fermi level at the valence-band top, Hf on K's site and a distant vacancy of Hf together cost 4.0 eV less, so there this vacancy may turn into such a pair.", "With the Fermi level near enough to the valence-band top, or less than 0.48 eV below the conduction-band bottom, its energy may be below zero, and if so it would form until it had pushed the Fermi level back.", "The size correction reaches 2.4 eV, so the energy at a charge of +3 is less sure. Only the nearest neighbours are listed, so longer bonds may be left out. HSE06 often makes so wide a gap too narrow, by a few tenths of an eV or, in the widest, by over 2 eV, so levels may lie further from one edge or both than is given, and one just inside the true gap may be missed. The edges' error also passes into the formation energies of charged states, and of those with a shallow or localised carrier.", "At one or more charges, the potentials at the distant atoms, on which the correction for the supercell's size is aligned, disagree among themselves. So that correction is unusually uncertain there, and the values that it's likeliest to spoil aren't given."], "on_the_method": {"known_error": "This sort of defect wasn't checked systematically, but donors' levels deeper than 0.1 eV were 0.4 eV from measured ones on average, and anion vacancies' 0.6 eV; formation energies were 0.5 eV off for Schottky and Frenkel pairs, nearly all in halides, and a like calculation of neutral oxygen vacancies was 0.8 eV off."}}, "run_times": {"this_property": ["Our DFT code, r²SCAN single point (9 atoms, 112 k-points): 7 s on 4 vCPUs (Intel Xeon).", "Our DFT code, HSE06 single point with band energies (9 atoms, 54 k-points, bands at 4 k-points): 17 s on 16 vCPUs (Intel Xeon).", "Our DFT code, r²SCAN single point with band energies (9 atoms, 225 k-points, bands at 4 k-points): 13 s on 4 vCPUs (Intel Xeon).", "Our DFT code, r²SCAN DFPT Γ-point phonons, permittivity and Born charges with their ground state (9 atoms, 112 k-points, further k-points of its own for the field's response): 12 s on 16 vCPUs (Intel Xeon).", "pydefect, finite-size charge corrections, 18 runs: 2 to 3 s each on 4 vCPUs (AMD EPYC), summing to 41 s.", "Its runs, timed or not, include those on the perfect crystal, and any on an element, but not those behind its hull of competing phases."]}}